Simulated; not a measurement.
{"material": "amorphous Ge₄₄Si₁₃S₃₀Te₁₃", "nominal_atomic_percent": {"Ge": 44.0, "S": 30.0, "Si": 13.0, "Te": 13.0}, "how_its_cells_were_made": "A learned potential (a NEP) cooled 6 melts of about 100 atoms (starting temperature 1200 K) at 0.7 K/ps, under 0.3 GPa, and another, PET-MAD, annealed them. VASP, in r²SCAN+rVV10 without spin, then relaxed each glass's atoms and volume at 0 K. The melts were cooled under a load, which was chosen to bring six trial glasses near their measured densities. So fast a quench leaves more disorder than a real glass has, and the composition may really crystallise or unmix.", "cells": 6, "density": {"method": "The volume that VASP's r²SCAN+rVV10 gave after the learned potential's quench.", "known_error": "It was about 4% under the measured density in 32 chalcogenide glasses and films.", "g_per_cm3": 3.95}, "thermal_conductivity": {"method": "Calculated by the harmonic theory of Allen and Feldman, in r²SCAN+rVV10 without spin, by our plane-wave PAW DFT code. That relaxed each cell's atoms again at its volume, to 0.003 eV/Å, and found its force constants by perturbation theory, at 300 eV and Γ. They were interpolated to 4×4×4 wavevectors, with the long-ranged forces of the Born charges. Those forces are left out in cells 1, 2, 3, 5 and 6, where the filled and empty levels at that k-point, which may be a defect's, lie within 0.5 eV, and the levels there are smeared by 0.05 eV. A mode's diffusivity sums its couplings to the others by the heat flux, and we gave that sum's delta function a Gaussian's standard deviation of 0.56 to 0.6 meV, which is four spacings of the lower half of the modes. The modes have Bose–Einstein statistics, and the structure is frozen at every temperature. Anharmonicity, the long free paths of sound waves, any electrons' heat and a film's interfaces are left out.", "known_error": "It usually reads low, and it failed its check on changes. For about 35 chalcogenide glasses and films at room temperature, it gave a median of about 0.75 of the measured value, and 0.6 to 1.15 for eight in ten. Most bulk selenides read about 0.7, as did Ge₂Sb₂Te₅, the best-measured film, while one laboratory's films and two Te-rich glasses mostly read high. It followed the changes among bulk Ge–Ga–Se glasses, but among like tellurides it did worse than assuming none. Other temperatures are unchecked, and many such glasses soften or crystallise below 600 K.", "numerical_tests": "In tests on about ten chalcogenide cells, another k-point moved the value at 300 K by up to 4%, and the recommended 500 eV by about 1% at most. Leaving out the Born charges' forces lowered it by 2 to 6%. VASP's force constants, with our own sum, gave 7% more in one cell. Twice the atoms moved GeSe₂'s by −1 ± 3%.", "at_300_k_w_per_m_k": 0.221, "its_standard_error_over_the_cells": 0.004, "by_cell_at_300_k_w_per_m_k": {"1": 0.234, "2": 0.226, "3": 0.21, "4": 0.216, "5": 0.227, "6": 0.217}, "thermal_diffusivity_at_300_k_mm2_per_s": 0.154, "by_temperature_w_per_m_k": {"100 K": 0.187, "150 K": 0.206, "200 K": 0.214, "250 K": 0.219, "300 K": 0.221, "400 K": 0.224, "500 K": 0.226, "600 K": 0.226}}, "minimum_thermal_conductivity": {"method": "Cahill and Pohl's formula, for comparison, with the speeds of sound from Voigt's averages of VASP's r²SCAN+rVV10 elastic constants. For those a learned potential proposed how the ions follow a strain.", "known_error": "It reads high. For about 35 chalcogenides, the value at 300 K was a median 1.3 times the measured one, and 1.1 to 2.1 for eight in ten. Such cells' Young's moduli average about 14% under the measured ones, so the speeds are probably a little low.", "longitudinal_and_transverse_speeds_km_per_s": [3.39, 1.94], "at_300_k_w_per_m_k": 0.45, "at_high_temperature_w_per_m_k": 0.46}, "thermodynamics": {"method": "Our harmonic sums over the same r²SCAN+rVV10 modes of our DFT code, at constant volume.", "known_error": "They weren't checked against measurements. They leave out anharmonicity, expansion, the glass transition and the configurational entropy.", "heat_capacity_j_per_g_k": {"100 K": 0.23, "150 K": 0.291, "200 K": 0.327, "250 K": 0.349, "300 K": 0.363, "400 K": 0.379, "500 K": 0.387, "600 K": 0.392}, "vibrational_entropy_at_300_k_j_per_k_and_mole_of_atoms": 33.3, "zero_point_energy_mev_per_atom": 38.2}, "vibrations": {"method": "Our sums over the same harmonic r²SCAN+rVV10 modes and Allen–Feldman diffusivities of our DFT code, with the cells pooled. A participation ratio is 1 where all atoms share a mode's energy equally.", "known_error": "They weren't checked against measurements. In four cells of various glasses, VASP's wavenumbers agreed within about 5 cm⁻¹ (root mean square). So small a cell describes the lowest band poorly, and overstates a localised mode's participation ratio.", "columns": ["per cent of the modes", "their mean diffusivity in mm²/s", "per cent of the conductivity at 300 K", "their mean participation ratio at Γ", "per cent of the infrared intensity at Γ, by the Born charges of cell 4"], "by_wavenumber_per_cm": {"0 to 50": [7.8, 0.434, 24.4, 0.29, 0.4], "50 to 100": [21.0, 0.264, 39.5, 0.43, 2.5], "100 to 150": [14.8, 0.17, 17.6, 0.37, 4.7], "150 to 200": [13.8, 0.109, 10.2, 0.33, 5.3], "200 to 250": [12.5, 0.062, 5.1, 0.24, 5.7], "250 to 300": [9.1, 0.032, 1.8, 0.13, 6.0], "300 to 350": [4.1, 0.012, 0.3, 0.06, 7.0], "350 to 400": [4.6, 0.013, 0.3, 0.06, 8.0], "400 to 450": [2.9, 0.004, 0.1, 0.05, 5.4], "450 to 500": [2.8, 0.015, 0.2, 0.06, 22.6], "500 to 550": [3.7, 0.02, 0.3, 0.07, 20.3], "550 to 600": [2.4, 0.013, 0.1, 0.07, 11.9], "600 to 650": [0.3, 0.004, 0.0, 0.05, 0.2]}}, "run_times": ["r²SCAN+rVV10 relaxation, perturbation theory and Allen–Feldman sums in our DFT code, 5 runs (100 atoms): 462 to 642 s each on 16 vCPUs (AMD EPYC).", "r²SCAN+rVV10 relaxation, perturbation theory with a field and Allen–Feldman sums in our DFT code (100 atoms): 644 s on 16 vCPUs (AMD EPYC)."]}